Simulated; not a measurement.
{"film": "Ru", "face": "Ru(10-11)", "precursor": "Ru(acac)3", "co_reactants": ["CH3OH"], "abbreviations": {"Hacac": "acetylacetone (enol), C5H8O2", "acac": "acetylacetonate, C5H7O2"}, "about": "A calculated cycle of thermal atomic layer deposition (ALD), in growth on one face of the film itself, so it says nothing of nucleation on another material. Its values are calculated, and use a measurement only where they say so. The precursor and the process may never have been tried, and volatility wasn't calculated. * marks an adsorbed species, (g) a gas and (s) a solid. Formulas show which atoms are joined, and no multiple bonds.", "caveat": "In rev-vdW-DF2's tests of this slab with Cl, CO and an adatom, a finer k-mesh than the energies' moved an energy of adsorption by up to 0.02 eV (1.0%), a wider cell (where the site was the same) by 0.008 eV (0.4%), and more held layers by 0.09 eV (4.8%), where the percentages are of those energies' mean size.", "series": ["Thermal ALD on Ru(10-11) with CH3OH, in which the metal's precursor changes", "Thermal ALD on Ru(10-11) from Ru(acac)3, in which the co-reactant changes", "Thermal ALD from Ru(acac)3 and CH3OH, in which the film or its face changes"], "conditions": "Ru(acac)3 at 10 Pa for 2 s, then CH3OH at 100 Pa for 10 s, each followed by 5 s in vacuum.", "method": {"slab": "The slab was cut from the crystal at rev-vdW-DF2's lattice (a = 2.711, c = 4.276 Å), and is 6.5 Å thick, with its lowest 50% of atoms held. In rev-vdW-DF2 its surface energy is 10% above that of the lowest face that was tried, (0001).", "dft": "Plane-wave PAW DFT in our DFT code. Each adsorbed fragment and each step was calculated alone on a slab about 11 to 14 Å wide. Learned potentials proposed poses and paths, and rev-vdW-DF2 gave the structures and the adsorbates' harmonic vibrations. r²SCAN+rVV10, optB88-vdW and RPBE are single points on those. optB88-vdW is close kin to rev-vdW-DF2, so their agreement shows little. RPBE has no dispersion, and can leave a molecule unbound on those structures, which acts as a false barrier to its landing, so its kinetics means little for bulky precursors.", "network": "The steps were listed by rule: the loss of each ligand, the scissions of small fragments, chosen transfers of H and of ligands, and the ways to volatile products. A step outside that list may be faster. A metal complex or silane that any of our cycles doses is taken only in the pose in which it lands, even where a step makes it on the face. Some have a form that is lower by 0.2 to about 2 eV, so such a step can be far too slow. A larger ligand breaks down only by the one or two routes that a rough search with the learned potential PET-MAD found easiest, and takes H in one order. That choice matters: for one Ru precursor, adding other cycles' carbon fragments cut the growth 7 to 600 times, and the precursor's own deposition thousands of times.", "rates": "Harmonic transition-state theory, on the adsorbates' own modes less a saddle's lowest, with those under 50 cm⁻¹ raised to that, and ideal gases with their full entropy. There's no tunnelling, and equivalent paths count once. Diffusion and a molecule's landing in its adsorbed state are assumed to have no barrier. An atom joins or leaves a solid, with no barrier, as a bare adatom. On a flat face a lone one usually lies well above the solid, so the last ligand may leave more easily at a real step or island. A metal atom can also do so with one of the face's O, as at a kink, and in a further run with one halogen. Either can give etching, which may or may not be real. Where DFT's layers of a compound film's own elements, or of Al or Zn, gather into islands, atoms also pass straight between those and the solids, which can speed etching as well as growth, though a step's values are a lone adatom's. Other atoms first have to leave theirs.", "simulation": "Our own mean-field rate equations, with 15 sites a nm² and nothing fitted to measurements, ran from the clean face for up to 100 cycles. Residues can go on building up for thousands, so even a growth that isn't marked as still changing may later fall, or stop. By-products never return, one with a metal, Si or B but no C or H leaves no faster than its vapour pressure in that functional allows (where it isn't also a reactant, and the calculated solids and 100 Pa of O2 can make it up; RPBE's is often many powers of ten above the others', and can give false etching), and the face keeps its structure. In a cycle, residues stay on top and block the face, and a solid that their chemical potentials favour is only noted. The precursor was also run by itself, on the steps that all its cycles on this face share, and once more with its metal's carbides, nitrides, oxides and phosphides free to grow and one atomic layer of the film within reach. Any carbon of its own can also become graphite, with no barrier, in a third such run, and in no other. In those three its own O, and its N except on a nitride, are crowded as its other fragments are. No other solid has a surface of its own, so the model can miss the growth of an oxide that ends a real window. The cycles ended sooner only where they repeated exactly, or were very slow to integrate. Any others are marked as still changing if their deposit varied by over 5% plus 0.005 atoms a nm² in the last 30, unless they swing. A swing's mean can depend on the time steps. Bare foreign adatoms that are under 1e-20 a site name no solid, unless the face also holds islands of them, or bare carbon chains.", "crowding": "A fragment's binding weakens as in DFT's layers of it, or of one with the same two or more atoms other than H, and steeply beyond the densest, which a small cell can make too sharp for a large ligand. Any other, and NH3, is raised by the layer's spreading pressure times its van der Waals footprint, and if it's volatile by at most its binding. Any attraction in DFT's layers is left out, unless single atoms gather into islands. A gas with a calculated vapour pressure counts as volatile above 1e-4 Pa, a sharp switch that can itself start or stop the growth. Only this cycle's own layers lend their curves, so another cycle on this face may crowd the same fragment differently. A molecule that may lie on top of the layer takes almost no room, so one that evaporates slowly can pile up past a layer. A metal complex's saddle is raised as its reactants are, and any other by the mean of its two sides. There are no hydrogen bonds between unlike species, so NH3 and H2O are hindered too much. In 5678 of our rev-vdW-DF2 calculations of a fragment or a saddle in a layer of another, made after this rule was chosen, the mean rise was 0.52 eV, and 0.80 eV by this rule, whose mean error was 0.50 eV (77% of the rises' mean size). 40% of those layers were of O, CO, Cl or F, and 75% on pure metals. A full layer can jam, since a step's products need their whole size in it, which can give a false lack of growth. Growth can be very sensitive to those sizes: making one residue 7% smaller cut one cycle's a hundredfold, and giving fragments that differ only in H their own sizes, in place of one, moved some onsets by over 200 K, in several functionals alike. The model also assumes that H crowds only H, that bare metal atoms crowd only each other, that a co-reactant's own O, N, halogen, Si, B, Al or Zn species crowd only each other (but for O beside a halide or oxide precursor), and that all the rest crowd each other. In DFT's layers those groups do crowd each other. The assumption stands in for a real layer's defects and for reactions on top of it, so the groups' amounts can add up to more than a real face holds. One further run has a single group. Where a layer was calculated in two cells, and its lone fragment binds more strongly in the wider one than in the narrower, that gain is left out, as is any smaller repulsion."}, "checks_against_measurements": ["This model missed our pass mark against published processes (70% of each outcome right, and temperatures within 50 K, better than guessing their median and 75% in order). So did an earlier version, whose cases guided its changes. It ran at its own doses, on flat faces, and is fitted to no case, but wasn't built blind to any. Growth counted, self-limited or not, at any temperature that the paper tried, unless one foreign solid stayed favoured. The figures are rev-vdW-DF2's. Its new cases are too few for a pass. Of 6 processes that grew the metal, it grew it in 3, but all of those are just old cases with one more dose. In 6 that grew an oxide or a nitride, it grew no metal, but nothing else either. For 7 precursors, its temperatures of decomposition were a mean 219 K from the published ones (42% of the absolute temperature; +162 K with its sign), or 120 K (23%; +40 K) if their carbon can become graphite, against 85 K for guessing their median. Many of the published ones are only upper bounds, and one is disputed. On the old cases, which are no test of the changes, it grew the metal in 19 of the 24 that did (RPBE in 4, and rev-vdW-DF2 in 2 if every adsorbate crowds every other), and wrongly in 3 of the 11 that didn't. It was off by 78 K (16%; +58 K) in 18 lowest reported temperatures of growth, against 47 K for guessing, and by 267 K (50%; +255 K) in 8 of decomposition, or 126 K (24%; +37 K) with graphite, against 86 K. Temperatures outside 50 to 650 °C count as those ends, and without graphite 9 of the 15 precursors didn't decompose below 650 °C. Most of the processes that grew the metal burn the ligands of Ru, Rh or Ir, and none confirms the model's growth from a chloride, or of a silicide or an aluminide.", "The model also missed our pass mark on published processes for Co, Cu, Ni, Pt, W and four nitrides, with no silicide or aluminide among them. They were listed beforehand, but the model was then changed after runs on closely related cycles, and a few weren't calculated. In rev-vdW-DF2 it grew the metal in 13 of 15 that did (7 if every adsorbate crowds every other, and 4 in RPBE), though two of those were only a Cu precursor's own decomposition. The count stayed at 13 until more of nitrogen's steps were added, which made it 14, but that came after these results had been seen, so the gain is no test. It grew the metal in just 2 of 12 more that had been set aside as poorer tests. It grew a conducting nitride in 2 of 10 that did, and only from 450 °C. Of 28 that gave an oxide, another nitride or nothing, it wrongly grew the conductor in 11 (4 with that crowding), and nothing in 14. With O₂ or O₃ as the only co-reactant, all 12 processes of Co, Cu, Ni and W really gave oxides, but it gave the metal in 7. It was off by a mean 122 K (23% of the absolute temperature; +89 K with its sign) in 11 lowest reported temperatures of growth, most of all on the nitrides, against 79 K for guessing their median. In 11 temperatures of decomposition, many only bounds and none on Cu or Ni, it was off by 264 K (51%; +264 K), or 135 K (26%; +84 K) with graphite, against 66 K. Those figures count as 650 °C the 2 that didn't grow below that, and the 7 that didn't decompose (1 with graphite).", "Against the tabulated enthalpies of 26 whole reactions of 12 precursors (halides, carbonyls and RuO₄), for each molecule of precursor, the mean absolute error was 1.57 eV (47% of the mean size) in rev-vdW-DF2, 1.59 (47%) in r²SCAN+rVV10, 1.94 (57%) in optB88-vdW and 1.76 (52%) in RPBE. Every one was too far uphill in every method, so the methods' spread doesn't show this error. VASP repeated three of them in all but RPBE, and was a further 0.05 to 0.36 eV uphill (2% to 13% of the error). In rev-vdW-DF2, 93 differences between them of over 0.3 eV (5.1 on average) were 15% off, and 95% had the right sign. So rev-vdW-DF2 missed our pass mark (0.5 eV and 15%). For 3 that burn two precursors' ligands, the mean absolute error was 5.53 eV (8.9% of the mean size) in rev-vdW-DF2, 4.46 (7.1%) in r²SCAN+rVV10, 5.67 (9.1%) in optB88-vdW and 4.88 (7.8%) in RPBE. So rev-vdW-DF2 missed our pass mark (the same).", "Against 15 barriers of small molecules on Ru, Rh, Ir and NiAl, derived from measurements (three are those of functionals that match molecular beams, one of them RPBE), the mean absolute error was 0.41 eV (46% of the mean size) in rev-vdW-DF2, 0.50 (55%) in r²SCAN+rVV10, 0.35 (39%) in optB88-vdW and 0.16 (18%) in RPBE. On average rev-vdW-DF2 put the 7 from the gas 0.56 eV (77%) too low, the 5 splittings on the surface 0.29 eV (31%) too low and the 3 recombinations 0.28 eV (22%) too high. In rev-vdW-DF2, 29 differences between them of over 0.2 eV (0.87 on average) were 58% off, and 86% had the right sign. So rev-vdW-DF2 missed our pass mark (0.2 eV and 25%, with differences under 50% off and 85% right in sign). RPBE met it. Trends between faces are barely tested. No measured case had a halogen, a precursor or a large ligand, or was on Mo or a silicide.", "Against 9 binding energies of H, O and small molecules on Ru, Rh and Ir, derived from measurements, the mean absolute error was 0.33 eV (29% of the mean size) in rev-vdW-DF2, 0.49 (43%) in r²SCAN+rVV10, 0.33 (29%) in optB88-vdW and 0.29 (25%) in RPBE. In rev-vdW-DF2, all of them were too strong. RPBE's error is mostly that of NH₃ and two alkanes, which it binds too weakly or not at all. In rev-vdW-DF2, 7 differences between them of over 0.2 eV (0.61 on average) were 25% off, and 100% had the right sign. So rev-vdW-DF2 missed our pass mark (0.2 eV and 25%, with differences under 50% off and 85% right in sign). Trends between faces are barely tested. No measured case had a halogen, a precursor or a large ligand, or was on Mo or a compound."], "this_network": {"fragments": 63, "steps": {"with a saddle": 88, "with no saddle on their lowest proposed path": 2, "with an estimated top": 2}, "layers": 11}, "how_steps_are_given": "Each functional's list is the reaction energy and the barrier (electronic, in eV), and log10 of the rate constant per second at 200, 300 and 400 °C. All are for the bare face, and count from reactants that lie apart, so crowding changes them. A rate is the constant times each reactant's coverage, and a landing's is for one site at its dose's pressure. The bonds and the prefactor are rev-vdW-DF2's, and the prefactor goes with the electronic barrier at 300 °C. The lists of fastest steps rank only scissions, chosen transfers and desorption, and not additions or most other reverse steps, which may be faster.", "cycle": {"simulation": "rev-vdW-DF2's at 400 °C", "outcome": "no growth of Ru, with solid C favoured", "route": "A closed route for one unit of film, which doesn't run at any useful rate. It's pieced together from the commonest steps in any of that simulation's cycles, with a preference for taking up a co-reactant and for ordinary by-products.", "net": {"reaction": "Ru(acac)3(g) + 3/2 CH3OH(g) → Ru(s) + 6 C2H4(g) + 3 CO2(g) + 3/2 HCHO(g)", "electronic energy, and free energy at 200, 300 and 400 °C with each gas at 1 bar, in eV": {"rev-vdW-DF2": [4.76, -1.8, -3.02, -4.23], "r²SCAN+rVV10": [5.75, -0.81, -2.03, -3.23], "optB88-vdW": [4.76, -1.79, -3.02, -4.22], "RPBE": [2.26, -4.29, -5.51, -6.72]}, "agreement": "The functionals agree on the sign at 300 °C, where they differ by up to 3.48 eV, or 103% of its mean size.", "by_other_methods": {"about": "Enthalpy at 298 K, partly from measurement. The gases and the solid's free atoms are in each method, in Gaussians, with rev-vdW-DF2's vibrations. The atoms condense by their elements' measured enthalpies of sublimation (CRC Handbook, 2000), and a compound forms from its elements in rev-vdW-DF2. It has no spin–orbit coupling, whose lowering of a heavy atom would put deposition further downhill. No rate or simulation uses it. Against the tabulated enthalpies of 12 reductions of gaseous halides and oxides by H₂, the mean absolute error was 0.46 eV (20% of the mean size) in ωB97M-V, 0.55 (23%) in ωB97M(2) and 0.35 (15%) in CCSD(T). So ωB97M-V missed our pass mark (0.5 eV and 15%). On the 26 reactions by which the slabs' methods were checked, the mean absolute error was 0.72 eV (21% of the mean size) in ωB97M-V, 0.85 (25%) in ωB97M(2) and 0.32 (9.4%) in CCSD(T). On the 3 that burn ligands, the mean absolute error was 1.68 eV (2.7% of the mean size) in ωB97M-V, 1.68 (2.7%) in ωB97M(2) and 0.32 (2.1%) in CCSD(T) (on the 1 that gave a value). No scored case had Rh or Ir.", "enthalpy_at_25_°C_eV": {"ωB97M-V": 3.6, "ωB97M(2)": 3.82}}}, "doses": [{"dose": "Ru(acac)3", "sum": "Ru(acac)3(g) + 3 CHCC* → Ru(s) + 6 C2H4(g) + 3 CO2(g) + 9/2 C2*", "steps": [{"step": "Ru(acac)3(g) → Ru(acac)3*", "rev-vdW-DF2": [-5.55, 0.0, 3.6, 3.6, 3.5], "r²SCAN+rVV10": [-6.45, 0.0, 3.6, 3.6, 3.5], "optB88-vdW": [-5.32, 0.0, 3.6, 3.6, 3.5], "RPBE": [-0.76, 0.0, 1.8, 0.2, -0.9]}, {"step": "Ru(acac)3* → Ru(CH3C(O)CHC(CH2)O)(acac)2* + H*", "rev-vdW-DF2": [-0.68, 0.08, 12.5, 12.6, 12.6], "r²SCAN+rVV10": [-0.75, 0.09, 12.4, 12.5, 12.5], "optB88-vdW": [-0.67, 0.11, 12.2, 12.3, 12.4], "RPBE": [-0.65, 0.13, 12.0, 12.1, 12.2], "bonds_at_the_saddle": "C–H 1.44 Å", "log10_prefactor": 13.3}, {"step": "Ru(CH3C(O)CHC(CH2)O)(acac)2* → Ru(acac)2* + CH3C(O)CHC(CH2)O*", "rev-vdW-DF2": [-0.72, 1.1, 2.3, 4.3, 5.7], "r²SCAN+rVV10": [-0.7, 1.15, 1.7, 3.9, 5.4], "optB88-vdW": [-0.5, 1.1, 2.3, 4.3, 5.7], "RPBE": [-0.28, 0.94, 4.0, 5.7, 7.0], "bonds_at_the_saddle": "Ru–O 2.45 Å", "log10_prefactor": 14.0}, {"step": "Ru(acac)2* → Ru(CH3C(O)CHC(CH2)O)(acac)* + H*", "rev-vdW-DF2": [-0.72, 0.08, 12.0, 12.0, 12.0], "r²SCAN+rVV10": [-0.94, 0.0, 13.0, 13.1, 13.1], "optB88-vdW": [-0.67, 0.16, 11.2, 11.3, 11.4], "RPBE": [-0.39, 0.41, 8.5, 9.1, 9.5], "bonds_at_the_saddle": "C–H 1.41 Å", "log10_prefactor": 12.7}, {"step": "Ru(CH3C(O)CHC(CH2)O)(acac)* → Ru(acac)* + CH3C(O)CHC(CH2)O*", "rev-vdW-DF2": [-0.5, 1.49, 0.1, 2.8, 4.7], "r²SCAN+rVV10": [-0.37, 1.6, -1.1, 1.8, 3.8], "optB88-vdW": [-0.53, 1.46, 0.3, 3.0, 4.9], "RPBE": [-0.89, 1.07, 4.5, 6.4, 7.8], "bonds_at_the_saddle": "Ru–O 2.93 Å", "log10_prefactor": 15.8}, {"step": "Ru(acac)* → Ru(CH3C(O)CHC(CH2)O)* + H*", "rev-vdW-DF2": [-0.56, 0.2, 11.9, 12.1, 12.2], "r²SCAN+rVV10": [-0.67, 0.14, 12.6, 12.7, 12.7], "optB88-vdW": [-0.4, 0.34, 10.5, 10.9, 11.2], "RPBE": [-0.41, 0.31, 10.8, 11.1, 11.4], "bonds_at_the_saddle": "C–H 1.49 Å", "log10_prefactor": 13.9}, {"step": "Ru(CH3C(O)CHC(CH2)O)* → Ru* + CH3C(O)CHC(CH2)O*", "rev-vdW-DF2": [-0.29, 0.74, 5.7, 7.0, 7.9], "r²SCAN+rVV10": [-0.27, 0.74, 5.7, 7.0, 7.9], "optB88-vdW": [-0.32, 0.74, 5.8, 7.1, 8.0], "RPBE": [-0.18, 0.8, 5.1, 6.5, 7.5], "bonds_at_the_saddle": "Ru–O 2.81 Å", "log10_prefactor": 13.5}, {"step": "CH3C(O)CHC(CH2)O* → CH2C(O)CHC(CH2)O* + H*", "times": "3", "rev-vdW-DF2": [-0.51, 0.26, 11.1, 11.4, 11.6], "r²SCAN+rVV10": [-0.65, 0.2, 11.8, 12.0, 12.1], "optB88-vdW": [-0.42, 0.36, 10.1, 10.6, 10.9], "RPBE": [-0.29, 0.44, 9.2, 9.8, 10.3], "bonds_at_the_saddle": "C–H 1.43 Å", "log10_prefactor": 13.7}, {"step": "CH2C(O)CHC(CH2)O* → CH2C(O)CHC(CH)O* + H*", "times": "3", "rev-vdW-DF2": [0.13, 0.85, 5.8, 7.1, 8.1], "r²SCAN+rVV10": [0.07, 0.87, 5.7, 7.0, 8.0], "optB88-vdW": [0.28, 0.98, 4.5, 6.0, 7.1], "RPBE": [0.34, 1.03, 3.9, 5.5, 6.7], "bonds_at_the_saddle": "C–H 1.60 Å", "log10_prefactor": 14.6}, {"step": "CH2C(O)CHC(CH)O* → CH2C(O)CHC(C)O* + H*", "times": "3", "rev-vdW-DF2": [-0.41, 0.46, 9.4, 10.2, 10.7], "r²SCAN+rVV10": [-0.53, 0.46, 9.4, 10.1, 10.6], "optB88-vdW": [-0.31, 9.1, 9.9, 10.4], "RPBE": [-0.37, 0.21, 12.1, 12.3, 12.5], "bonds_at_the_saddle": "C–H 1.53 Å", "log10_prefactor": 14.2}, {"step": "CH2C(O)CHC(C)O* → CH2C(O)CHCC* + O*", "times": "3", "rev-vdW-DF2": [-0.74, 0.97, 3.7, 5.5, 6.7], "r²SCAN+rVV10": [-0.77, 1.1, 2.4, 4.4, 5.8], "optB88-vdW": [-0.76, 0.93, 4.1, 5.8, 7.0], "RPBE": [-0.86, 1.0, 3.4, 5.2, 6.5], "bonds_at_the_saddle": "C–O 2.01 Å", "log10_prefactor": 14.0}, {"step": "CH2C(O)CHCC* → CCCHCO* + CH2*", "times": "3", "rev-vdW-DF2": [0.11, 0.98, 3.8, 5.5, 6.7], "r²SCAN+rVV10": [0.08, 1.06, 3.0, 4.8, 6.1], "optB88-vdW": [0.2, 1.07, 2.9, 4.7, 6.0], "RPBE": [0.09, 1.04, 3.2, 4.9, 6.2], "bonds_at_the_saddle": "C–C 2.00 Å", "log10_prefactor": 14.1}, {"step": "CCCHCO* → CHCC* + CO*", "times": "3", "rev-vdW-DF2": [-0.77, 0.53, 8.4, 9.4, 10.1], "r²SCAN+rVV10": [-0.79, 0.61, 7.6, 8.7, 9.5], "optB88-vdW": [-0.7, 0.54, 8.4, 9.4, 10.0], "RPBE": [-0.86, 0.27, 11.2, 11.7, 12.0], "bonds_at_the_saddle": "C–C 1.58 Å", "log10_prefactor": 14.1}, {"step": "CHCC* → CHC* + C*", "times": "6", "rev-vdW-DF2": [-0.85, 0.91, 3.7, 5.3, 6.5], "r²SCAN+rVV10": [-0.99, 0.87, 4.2, 5.7, 6.8], "optB88-vdW": [-0.73, 1.04, 2.4, 4.3, 5.6], "RPBE": [-0.79, 0.96, 3.2, 4.9, 6.1], "bonds_at_the_saddle": "C–C 1.82 Å", "log10_prefactor": 13.4}, {"step": "CO* + O* → CO2*", "times": "3", "rev-vdW-DF2": [1.28, 1.52, -3.3, -0.5, 1.5], "r²SCAN+rVV10": [1.24, 1.58, -4.0, -1.0, 1.0], "optB88-vdW": [1.27, 1.46, -2.7, 0.1, 2.0], "RPBE": [1.4, 1.51, -3.2, -0.4, 1.6], "bonds_at_the_saddle": "C–O 1.68 Å", "log10_prefactor": 12.9}, {"step": "CO2* → CO2(g)", "times": "3", "rev-vdW-DF2": [0.86, 0.86, 7.4, 9.0, 10.1], "r²SCAN+rVV10": [1.14, 1.14, 4.4, 6.5, 8.0], "optB88-vdW": [0.79, 0.79, 8.1, 9.6, 10.6], "RPBE": [-0.15, 0.0, 13.0, 13.1, 13.1], "log10_prefactor": 16.5}, {"step": "CH2* → CH* + H*", "times": "3", "rev-vdW-DF2": [-0.92, 0.11, 12.5, 12.6, 12.7], "r²SCAN+rVV10": [-1.02, 0.1, 12.6, 12.7, 12.8], "optB88-vdW": [-0.86, 0.16, 12.0, 12.2, 12.3], "RPBE": [-0.84, 0.17, 11.9, 12.1, 12.2], "bonds_at_the_saddle": "C–H 1.45 Å", "log10_prefactor": 13.6}, {"step": "CH* + C* → CHC*", "times": "3", "rev-vdW-DF2": [1.05, 1.58, -3.8, -0.8, 1.3], "r²SCAN+rVV10": [1.2, 1.72, -5.2, -2.0, 0.2], "optB88-vdW": [0.97, 1.55, -3.5, -0.6, 1.4], "RPBE": [0.96, 1.52, -3.1, -0.3, 1.7], "bonds_at_the_saddle": "C–C 1.92 Å", "log10_prefactor": 13.1}, {"step": "CHC* → C2* + H*", "times": "3", "rev-vdW-DF2": [0.4, 1.44, -0.4, 2.0, 3.7], "r²SCAN+rVV10": [0.31, 1.44, -0.4, 2.0, 3.7], "optB88-vdW": [0.47, 1.51, -1.2, 1.3, 3.1], "RPBE": [1.49, -1.0, 1.5, 3.3], "bonds_at_the_saddle": "C–H 1.46 Å", "log10_prefactor": 14.6}, {"step": "CHC* + H* → C2H2*", "times": "6", "rev-vdW-DF2": [0.27, 0.83, 4.2, 5.8, 6.9], "r²SCAN+rVV10": [0.35, 0.93, 3.2, 5.0, 6.2], "optB88-vdW": [0.2, 0.78, 4.8, 6.3, 7.3], "RPBE": [0.2, 0.81, 4.5, 6.0, 7.1], "bonds_at_the_saddle": "C–H 1.49 Å", "log10_prefactor": 13.1}, {"step": "C2H2* + H* → CH2CH*", "times": "6", "rev-vdW-DF2": [0.68, 0.76, 4.7, 6.3, 7.3], "r²SCAN+rVV10": [0.77, 0.88, 3.6, 5.3, 6.4], "optB88-vdW": [0.56, 0.67, 5.8, 7.1, 8.0], "RPBE": [0.54, 0.74, 5.1, 6.5, 7.5], "bonds_at_the_saddle": "C–H 1.52 Å", "log10_prefactor": 13.0}, {"step": "CH2CH* + H* → C2H4*", "times": "6", "rev-vdW-DF2": [0.28, 0.62, 6.2, 7.4, 8.2], "r²SCAN+rVV10": [0.34, 0.69, 5.6, 6.8, 7.7], "optB88-vdW": [0.21, 0.62, 6.3, 7.4, 8.2], "RPBE": [0.24, 0.66, 5.9, 7.1, 8.0], "bonds_at_the_saddle": "C–H 1.53 Å", "log10_prefactor": 12.9}, {"step": "C2H4* → C2H4(g)", "times": "6", "rev-vdW-DF2": [1.64, 1.64, -0.6, 2.4, 4.5], "r²SCAN+rVV10": [1.9, 1.9, -3.4, 0.1, 2.6], "optB88-vdW": [1.51, 1.51, 0.8, 3.6, 5.5], "RPBE": [0.77, 0.77, 8.6, 10.1, 11.0], "log10_prefactor": 16.9}, {"step": "2 C* → C2*", "times": "3/2", "rev-vdW-DF2": [1.58, 2.15, -9.7, -5.7, -2.9], "r²SCAN+rVV10": [1.73, 2.28, -11.1, -6.9, -3.9], "optB88-vdW": [1.46, 2.12, -9.3, -5.4, -2.7], "RPBE": [1.48, 2.11, -9.3, -5.4, -2.6], "bonds_at_the_saddle": "C–C 1.90 Å", "log10_prefactor": 13.2}, {"step": "Ru* → Ru(s)", "reaction_energy_eV": {"rev-vdW-DF2": -0.82, "r²SCAN+rVV10": -0.86, "optB88-vdW": -0.75, "RPBE": -0.7}}]}, {"dose": "CH3OH", "sum": "3/2 CH3OH(g) + 9/2 C2* → 3/2 HCHO(g) + 3 CHCC*", "steps": [{"step": "CH3OH(g) → CH3OH*", "times": "3/2", "rev-vdW-DF2": [-0.82, 0.0, 5.2, 5.1, 5.1], "r²SCAN+rVV10": [-0.97, 0.0, 5.2, 5.1, 5.1], "optB88-vdW": [-0.85, 0.0, 5.2, 5.1, 5.1], "RPBE": [-0.23, 0.0, 3.9, 3.7, 3.6]}, {"step": "CH3OH* → CH3O* + H*", "times": "3/2", "rev-vdW-DF2": [-0.95, 0.48, 9.3, 9.8, 10.3], "r²SCAN+rVV10": [-1.07, 0.53, 8.8, 9.4, 9.9], "optB88-vdW": [-0.89, 0.53, 8.7, 9.4, 9.9], "RPBE": [-0.69, 0.7, 7.0, 8.0, 8.7], "bonds_at_the_saddle": "O–H 1.27 Å", "log10_prefactor": 14.1}, {"step": "CH3O* → HCHO* + H*", "times": "3/2", "rev-vdW-DF2": [-0.35, 0.73, 6.2, 7.3, 8.1], "r²SCAN+rVV10": [-0.46, 0.73, 6.2, 7.3, 8.1], "optB88-vdW": [-0.21, 0.81, 5.4, 6.6, 7.5], "RPBE": [-0.1, 0.84, 5.1, 6.4, 7.3], "bonds_at_the_saddle": "C–H 1.43 Å", "log10_prefactor": 13.7}, {"step": "HCHO* → HCHO(g)", "times": "3/2", "rev-vdW-DF2": [1.95, 1.95, -3.0, 0.6, 3.1], "r²SCAN+rVV10": [2.24, 2.24, -6.1, -2.0, 0.9], "optB88-vdW": [1.85, 1.85, -1.9, 1.4, 3.8], "RPBE": [1.05, 1.05, 6.6, 8.5, 9.8], "log10_prefactor": 17.7}, {"step": "C2* + H* → CHC*", "times": "3", "rev-vdW-DF2": [-0.4, 1.03, 2.8, 4.6, 6.0], "r²SCAN+rVV10": [-0.31, 1.13, 1.7, 3.8, 5.3], "optB88-vdW": [-0.47, 1.04, 2.6, 4.5, 5.9], "RPBE": [1.01, 3.0, 4.9, 6.2], "bonds_at_the_saddle": "C–H 1.46 Å", "log10_prefactor": 13.7}, {"step": "C2* → 2 C*", "times": "3/2", "rev-vdW-DF2": [-1.58, 0.57, 7.1, 8.2, 8.9], "r²SCAN+rVV10": [-1.73, 0.56, 7.3, 8.3, 9.0], "optB88-vdW": [-1.46, 0.65, 6.3, 7.5, 8.3], "RPBE": [-1.48, 0.63, 6.5, 7.7, 8.5], "bonds_at_the_saddle": "C–C 1.90 Å", "log10_prefactor": 13.2}, {"step": "CHC* + C* → CHCC*", "times": "3", "rev-vdW-DF2": [0.85, 1.76, -5.8, -2.5, -0.2], "r²SCAN+rVV10": [0.99, 1.86, -6.8, -3.3, -0.9], "optB88-vdW": [0.73, 1.76, -5.8, -2.5, -0.2], "RPBE": [0.79, 1.75, -5.6, -2.3, -0.1], "bonds_at_the_saddle": "C–C 1.82 Å", "log10_prefactor": 13.0}]}]}, "competing_reactions": {"fastest_steps_of_each_reactant_and_ligand": {"Ru(acac)3*": [{"step": "Ru(acac)3* → Ru(CH3C(O)CHC(CH2)O)(acac)2* + H*", "values": "as above"}, {"step": "Ru(acac)3* → Ru(acac)2* + acac*", "rev-vdW-DF2": [-0.85, 0.5, 7.7, 8.7, 9.4], "r²SCAN+rVV10": [-0.81, 0.67, 5.9, 7.3, 8.2], "optB88-vdW": [-0.61, 0.43, 8.5, 9.3, 9.9], "RPBE": [-0.41, 0.28, 10.1, 10.7, 11.1], "bonds_at_the_saddle": "Ru–O 2.78 Å", "log10_prefactor": 13.1}, {"step": "Ru(acac)3* + H* → Ru(acac)2* + Hacac*", "note": "Its top is the highest of several saddles.", "rev-vdW-DF2": [0.02, 1.47, -2.8, 0.0, 2.0], "r²SCAN+rVV10": [0.21, 1.73, -5.6, -2.3, 0.0], "optB88-vdW": [0.17, 1.42, -2.3, 0.4, 2.4], "RPBE": [0.31, 1.39, -2.0, 0.6, 2.5], "bonds_at_the_saddle": "Ru–O 2.03 Å, O–H 1.39 Å", "log10_prefactor": 12.9}, {"step": "Ru(acac)3* → Ru(acac)3(g)", "rev-vdW-DF2": [5.55, 5.55, -36.2, -25.6, -18.3], "r²SCAN+rVV10": [6.45, 6.45, -45.9, -33.6, -25.0], "optB88-vdW": [5.32, 5.32, -33.7, -23.6, -16.5], "RPBE": [0.76, 0.76, 13.0, 13.1, 13.1], "log10_prefactor": 23.1}], "CH3OH*": [{"step": "CH3OH* → CH3O* + H*", "values": "as above"}, {"step": "CH3OH* → CH3OH(g)", "rev-vdW-DF2": [0.82, 0.82, 7.9, 9.2, 10.2], "r²SCAN+rVV10": [0.97, 0.97, 6.3, 7.9, 9.0], "optB88-vdW": [0.85, 0.85, 7.6, 9.0, 9.9], "RPBE": [0.23, 0.23, 13.0, 13.1, 13.1], "log10_prefactor": 16.5}, {"step": "acac* + CH3OH* → Hacac* + CH3O*", "rev-vdW-DF2": [-0.09, 7.9, 8.7, 9.2], "r²SCAN+rVV10": [-0.05, 0.58, 7.0, 7.9, 8.6], "optB88-vdW": [-0.11, 0.41, 8.8, 9.4, 9.8], "RPBE": [0.03, 0.58, 7.0, 7.9, 8.6], "bonds_at_the_saddle": "O–H 1.19 Å, O–H 1.23 Å", "log10_prefactor": 13.0}], "acac*": [{"step": "acac* → CH3C(O)CHC(CH2)O* + H*", "rev-vdW-DF2": [-0.56, 0.14, 12.3, 12.4, 12.5], "r²SCAN+rVV10": [-0.64, 0.14, 12.3, 12.4, 12.5], "optB88-vdW": [-0.55, 0.17, 11.9, 12.1, 12.3], "RPBE": [-0.52, 0.17, 12.0, 12.2, 12.3], "bonds_at_the_saddle": "C–H 1.50 Å", "log10_prefactor": 13.7}, {"step": "acac* + CH3OH* → Hacac* + CH3O*", "values": "as above"}]}, "the_precursor_alone": {"about": "One dose and purge of the precursor on the clean face at 400 °C, in rev-vdW-DF2's simulation.", "gases_given_off_less_taken_up_per_nm2": {"H2(g)": 14, "CO(g)": 9.1, "Ru(acac)3(g)": -1.5, "CO2(g)": 0.1}, "left_on_each_nm2": {"CHCC*": 4.1, "C*": 0.94, "C2*": 0.34}, "one_of_its_routes": "Ru(acac)3(g) → Ru(s) + 3 CHCC* + 6 CO(g) + 9 H2(g)", "steps": [{"step": "Ru(acac)3(g) → Ru(acac)3*", "values": "as above"}, {"step": "Ru(acac)3* → Ru(CH3C(O)CHC(CH2)O)(acac)2* + H*", "values": "as above"}, {"step": "Ru(CH3C(O)CHC(CH2)O)(acac)2* → Ru(acac)2* + CH3C(O)CHC(CH2)O*", "values": "as above"}, {"step": "Ru(acac)2* → Ru(CH3C(O)CHC(CH2)O)(acac)* + H*", "values": "as above"}, {"step": "Ru(CH3C(O)CHC(CH2)O)(acac)* → Ru(acac)* + CH3C(O)CHC(CH2)O*", "values": "as above"}, {"step": "Ru(acac)* → Ru(CH3C(O)CHC(CH2)O)* + H*", "values": "as above"}, {"step": "Ru(CH3C(O)CHC(CH2)O)* → Ru* + CH3C(O)CHC(CH2)O*", "values": "as above"}, {"step": "CH3C(O)CHC(CH2)O* → CH2C(O)CHC(CH2)O* + H*", "times": "3", "values": "as above"}, {"step": "CH2C(O)CHC(CH2)O* → CH2C(O)CHC(CH)O* + H*", "times": "3", "values": "as above"}, {"step": "CH2C(O)CHC(CH)O* → CH2C(O)CHC(C)O* + H*", "times": "3", "values": "as above"}, {"step": "CH2C(O)CHC(C)O* → CH2C(CH)O* + CCO*", "times": "3", "rev-vdW-DF2": [0.07, 1.1, 3.1, 5.1, 6.5], "r²SCAN+rVV10": [0.18, 1.29, 1.1, 3.4, 5.1], "optB88-vdW": [-0.02, 1.06, 3.5, 5.4, 6.8], "RPBE": [-0.39, 0.83, 6.0, 7.5, 8.6], "bonds_at_the_saddle": "C–C 2.11 Å", "log10_prefactor": 14.8}, {"step": "CH2C(CH)O* → CH2C(C)O* + H*", "times": "3", "rev-vdW-DF2": [0.4, 10.2, 10.8, 11.2], "r²SCAN+rVV10": [-0.64, 0.34, 10.8, 11.3, 11.6], "optB88-vdW": [-0.34, 0.51, 9.0, 9.8, 10.3], "RPBE": [-0.38, 0.38, 10.4, 11.0, 11.4], "bonds_at_the_saddle": "C–H 1.48 Å", "log10_prefactor": 14.3}, {"step": "CH2C(C)O* → CCO* + CH2*", "times": "3", "rev-vdW-DF2": [-0.26, 0.67, 7.8, 9.0, 9.8], "r²SCAN+rVV10": [-0.2, 0.8, 6.5, 7.8, 8.8], "optB88-vdW": [-0.26, 0.69, 7.6, 8.8, 9.6], "RPBE": [-0.56, 0.44, 10.3, 11.0, 11.5], "bonds_at_the_saddle": "C–C 1.96 Å", "log10_prefactor": 14.9}, {"step": "CCO* → CO* + C*", "times": "6", "rev-vdW-DF2": [-0.98, 8.1, 8.9, 9.5], "r²SCAN+rVV10": [-1.14, 0.44, 8.6, 9.3, 9.8], "optB88-vdW": [-0.84, 0.61, 6.8, 7.8, 8.6], "RPBE": [-0.78, 0.59, 7.0, 8.0, 8.7], "bonds_at_the_saddle": "C–C 1.67 Å", "log10_prefactor": 13.2}, {"step": "CO* → CO(g)", "times": "6", "rev-vdW-DF2": [2.19, 2.19, -6.9, -2.9, -0.2], "r²SCAN+rVV10": [2.37, 2.37, -8.8, -4.5, -1.5], "optB88-vdW": [2.07, 2.07, -5.6, -1.8, 0.7], "RPBE": [1.63, 1.63, -0.9, 2.0, 4.0], "log10_prefactor": 16.3}, {"step": "CH2* → CH* + H*", "times": "3", "values": "as above"}, {"step": "CH* + C* → CHC*", "times": "3", "values": "as above"}, {"step": "CHC* + C* → CHCC*", "times": "3", "values": "as above"}, {"step": "2 H* → H2*, with no saddle by assumption", "times": "9", "note": "Many starts of H2* fell apart as they relaxed on the learned potential PET-MAD, so the simulation lets it split and rejoin with no saddle, beside any path that has one. DFT didn't test that.", "reaction_energy_eV": {"rev-vdW-DF2": 0.81, "r²SCAN+rVV10": 0.92, "optB88-vdW": 0.74, "RPBE": 0.74}}, {"step": "H2* → H2(g)", "times": "9", "rev-vdW-DF2": [0.53, 0.53, 9.0, 9.9, 10.5], "r²SCAN+rVV10": [0.68, 0.68, 7.4, 8.6, 9.4], "optB88-vdW": [0.47, 0.47, 9.6, 10.4, 10.9], "RPBE": [0.32, 0.32, 11.3, 11.8, 12.1], "log10_prefactor": 14.6}, {"step": "Ru* → Ru(s)", "values": "as above"}]}, "by_thermodynamics": {"about": "Each reactant's most favourable overall reaction by itself or with the film, whatever its rate, among the calculated solids and this network's gases, by rev-vdW-DF2's free energy at 300 °C.", "Ru(acac)3": {"reaction": "Ru(acac)3(g) → Ru(s) + 27/4 C(s) + 3 CO2(g) + 21/4 CH4(g)", "electronic energy, and free energy at 200, 300 and 400 °C with each gas at 1 bar, in eV": {"rev-vdW-DF2": [-4.47, -9.47, -10.4, -11.32], "r²SCAN+rVV10": [-4.12, -9.11, -10.05, -10.97], "optB88-vdW": [-4.3, -9.3, -10.24, -11.15], "RPBE": [-5.27, -10.27, -11.2, -12.12]}, "agreement": "The functionals agree on the sign at 300 °C, where they differ by up to 1.15 eV, or 11% of its mean size."}, "CH3OH": {"reaction": "CH3OH(g) → 1/4 CO2(g) + 3/4 CH4(g) + 1/2 H2O(g)", "electronic energy, and free energy at 200, 300 and 400 °C with each gas at 1 bar, in eV": {"rev-vdW-DF2": [-0.68, -0.99, -1.04, -1.09], "r²SCAN+rVV10": [-0.7, -1.01, -1.06, -1.11], "optB88-vdW": [-0.68, -0.99, -1.04, -1.1], "RPBE": [-0.78, -1.09, -1.15, -1.2]}, "agreement": "The functionals agree on the sign at 300 °C, where they differ by up to 0.11 eV, or 10% of its mean size."}}, "decomposition_in_the_gas": {"method": "Single points in Gaussian bases in our DFT code, on PBE0-D3(BJ) structures, for the single steps that a search with the learned potential OrbMol-v2 found likeliest. Saddles have transition-state theory's rates, and bonds that break without one a ceiling, from rejoining at every collision. The rates are for 10 Pa of the vapour in 100 Pa of N2, and are forward ones alone, so less is lost where the products rejoin. Surfaces, chains and routes of several steps aren't counted, and can be far faster. Against 5 measured rates of silanes' and aluminium alkyls' eliminations at high pressure, the rates were off by a mean factor of 18.1 in ωB97M-V, 19.8 in PBE0-D3(BJ) and 86.0 in r²SCAN-D4. As free-energy barriers, in ωB97M-V, 8 differences between them of over 0.2 eV (0.68 on average) were 29% off, and 100% had the right sign. So ωB97M-V missed our pass mark (tenfold, with differences under 50% off and 85% right in sign). No transition metal's rate was checked, nor the slowing at low pressure. These rates aren't in the simulation.", "Ru(acac)3": {"fastest_at_400_°C": "Ru(acac)3 → Ru(CH3C(O)CHCO)(acac)2 + CH3", "log10 of a ceiling on the calculated channels' forward rate per second at 200, 300 and 400 °C": {"ωB97M-V": [-11.2, -6.0, -2.2], "PBE0-D3(BJ)": [-10.8, -5.5, -1.7], "r²SCAN-D4": [-7.6, -3.1, 0.1], "ωB97M(2)": [-9.3, -4.5, -1.1]}}, "CH3OH": {"fastest_at_400_°C": "CH3OH → CH3 + OH", "log10 of a ceiling on the calculated channels' forward rate per second at 200, 300 and 400 °C": {"ωB97M-V": [-27.2, -20.1, -15.0], "PBE0-D3(BJ)": [-26.3, -19.3, -14.4], "r²SCAN-D4": [-24.5, -17.9, -13.2], "ωB97M(2)": [-27.5, -20.3, -15.2], "CCSD(T)": [-26.8, -19.7, -14.8]}}}}, "simulated_growth": {"about": "Simulated every 25 °C. Growth is the metal's atoms a nm² in the last cycle, and counts from 0.15. It's unlimited, as in chemical vapour deposition, if it's over 30 or if a dose of the precursor by itself still deposits over a quarter as much after 200 to 1,900 s of it, on the shared steps, which lack any traps or routes that this cycle's add. That deposit may then still be changing, by tenfold or more. What one reactant deposits otherwise is named at about that share, and etching is a net loss of the metal. Such rates assume an endless supply of gas. Self-limited growth needn't be saturated, since the cycle may clear the residues that stop a reactant by itself. A window is where growth is self-limited, the metal's share of the deposit is within 9 at.% of the film's, the precursor doesn't go on depositing with its residues, and no foreign solid is named. One is named only if it's favoured at the end of every dose (in unlimited growth, of the precursor's), among the elements and the incomplete set of compounds, nearly all binary, that were calculated. The face also has to hold over one atom a nm² of each of its foreign elements, even if only in whole ligands, so a solid may be favoured within a window too. Of several, the one that gains most for each of its atoms is named, though another may be more stable. All four functionals put every checked deposition from a halide, a carbonyl or RuO4 too far uphill, by about half of its enthalpy's mean size, so a lack of growth, or etching, may be false even where they agree.", "doubt": "As the precursor lands, a ligand already lets go of much of its hold on the metal, so its binding includes that, and its first barriers aren't those of the whole molecule. Whether a search finds such a form is partly chance, and can make similar precursors' binding differ by over 2 eV. The precursor's carbon has no sink in the model's main runs, so any that stays shuts the face, and limits the growth by assumption. A lack of deposition by the precursor alone, or a window's upper end, is therefore no sign that it's stable. In the other limit, if its carbon can also become graphite with no barrier, which may be too easy, the precursor alone first goes on depositing at 175 °C in rev-vdW-DF2. Only bare C atoms and chains become graphite, so any other fragments can jam the face, and delay that by over 100 K.", "rev-vdW-DF2": {"outcomes": {"50 to 650 °C": "no growth of Ru, with solid C favoured"}, "°C": [100, 150, 200, 250, 300, 350, 400], "Ru in a cycle": [0, 0, 0, 0, 0, 0, 0], "Ru from the precursor alone, with no sink for its carbon": [0, 0.0075, 0.0053, 0, 0, 0, 0], "Ru from the precursor alone, if its residues can form solids, and its carbon graphite, with no barrier": [0, 0.069, 2.0, 38, 460, 3300, 20000], "C left in broken ligands by its first dose": [8.0, 9.6, 17, 16, 15, 15, 14], "at_400_°C_where_the_cycles_give_no_growth": {"left_on_each_nm2": {"CHCC*": 4.3, "C*": 0.75, "C2*": 0.34}, "most_limiting_step": "The face is still slowly filling with C, of which the doses remove less than they bring."}}, "r²SCAN+rVV10": {"outcomes": {"50 to 650 °C": "no growth of Ru, with solid C favoured"}, "°C": [100, 150, 200, 250, 300, 350, 400], "Ru in a cycle": [0, 0, 0, 0, 0, 0, 0], "Ru from the precursor alone, with no sink for its carbon": [0, 0, 0, 0, 0, 0, 0], "Ru from the precursor alone, if its residues can form solids, and its carbon graphite, with no barrier": [0, 0.0056, 0.33, 5.3, 81, 720, 4800], "C left in broken ligands by its first dose": [6.1, 9.1, 11, 17, 14, 16, 15], "at_400_°C_where_the_cycles_give_no_growth": {"left_on_each_nm2": {"CHCC*": 4.9, "C*": 0.33, "C2*": 0.18}, "most_limiting_step": "The face is still slowly filling with C, of which the doses remove less than they bring."}}, "optB88-vdW": {"outcomes": {"50 to 650 °C": "no growth of Ru, with solid C favoured"}, "°C": [100, 150, 200, 250, 300, 350, 400], "Ru in a cycle": [0, 0, 0, 0, 0, 0, 0], "Ru from the precursor alone, with no sink for its carbon": [0, 0, 0.0063, 0, 0, 0, 0], "Ru from the precursor alone, if its residues can form solids, and its carbon graphite, with no barrier": [0, 0.14, 2.0, 29, 380, 1600, 7700], "C left in broken ligands by its first dose": [8.0, 10, 17, 16, 16, 15, 15], "at_400_°C_where_the_cycles_give_no_growth": {"left_on_each_nm2": {"CHCC*": 4.8, "C*": 0.32, "C2*": 0.25}, "most_limiting_step": "The face is still slowly filling with C, of which the doses remove less than they bring."}}, "RPBE": {"outcomes": {"50 °C": "no growth of Ru, with solid C favoured", "75 to 650 °C": "no growth of Ru"}, "°C": [100, 150, 200, 250, 300, 350, 400], "Ru in a cycle": [0, 0, 0, 0, 0, 0, 0], "Ru from the precursor alone, with no sink for its carbon": [0, 0, 0, 0, 0, 0, 0], "Ru from the precursor alone, if its residues can form solids, and its carbon graphite, with no barrier": [0, 0, 0, 0, 0, 0, 0], "C left in broken ligands by its first dose": [4.8, 2.5, 1.2, 1.2, 1.2, 1.2, 1.1], "at_400_°C_where_the_cycles_give_no_growth": {"left_on_each_nm2": {"C*": 2.1, "O*": 0.93}, "most_limiting_step": "C* + O* → CO*, in the dose and purge of CH3OH. Its barrier on the bare face is 2.25 eV. Made ten times faster both ways, it raises the growth a few cycles later from 8.2e-06 to 1.4e-05, the most of 3 tried that pile up no residue. Over the last 20 of 200 more cycles the mean growth is 2.7e-05 with that haste, and 6.7e-06 without."}}, "rev-vdW-DF2, if every adsorbate crowds every other": {"50 to 650 °C": "no growth of Ru, with solid C favoured"}}, "one_simulated_cycle": {"about": "Cycle 100 of rev-vdW-DF2's simulation at 400 °C, on each nm². Only the largest amounts are given.", "doses": [{"dose": "Ru(acac)3", "gases_given_off_less_taken_up": {"H2(g)": 0.031}, "left_after_its_purge": {"CHCC*": 4.3, "C*": 0.76, "C2*": 0.42}}, {"dose": "CH3OH", "gases_given_off_less_taken_up": {"H2(g)": 7.9, "CH3OH(g)": -4.0, "CO(g)": 4.0, "HCHO(g)": 0.041}, "left_after_its_purge": {"CHCC*": 4.3, "C*": 0.75, "C2*": 0.34}}]}, "simulated_window_up_to_400_°C": {"rev-vdW-DF2": "none", "r²SCAN+rVV10": "none", "optB88-vdW": "none", "RPBE": "none", "agreement": "No functional has one.", "rev-vdW-DF2, if every adsorbate crowds every other": "none"}}